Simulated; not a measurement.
{"reaction": "BMe2(SH) → BMe2 + SH", "what": "Loss of SH from dimethyl(sulfanyl)borane as a radical, in the gas", "ligands": {"Me": "methyl", "SH": "sulfanyl"}, "about": "Each species is calculated as one uncharged molecule in vacuum, in its lowest form found, whatever its form in a real solid, liquid or vapour. Molecules are chosen to fill series, and some have never been made.", "series": ["Loss of SH from MMe2(SH) as a radical, in the gas", "Loss of X from BMe2X as a radical, in the gas", "Loss of SH from B(SH)Z2 as a radical, in the gas"], "method": {"program": "The DFT code, in Gaussian basis sets, with all electrons and scalar relativity (X2C).", "structures": "Shapes, conformers and spins were searched with the learned potential OrbMol-v2. The lowest few of each spin were then relaxed in PBE0-D3(BJ), which also gave the harmonic vibrations. That used x2c-TZVPPall on C and H, and the energies' basis on other atoms.", "energies": "Single points on those structures, each with a search for lower electronic states, in x2c-TZVPPall (quadruple zeta from K on) with added diffuse functions, and with no counterpoise correction. Open shells are unrestricted, and so is a singlet where that lowers it. Each species has the spin that is lowest in ωB97M-V, which is the main method. ωB97M(2) is a double hybrid.", "CCSD(T)": "On restricted Hartree–Fock orbitals, in x2c-TZVPPall, plus MP2's change on going to x2c-QZVPPall with added diffuse functions. Hf to Hg instead have cc-pwCVTZ-PP and cc-pwCVQZ-PP, with core potentials. The valence is correlated, with any shells just under it, and the rest is frozen. It isn't extrapolated to a complete basis.", "thermal_terms": "An ideal gas at 1 bar, of rigid rotors with PBE0-D3(BJ)'s unscaled harmonic vibrations. The entropy of modes under about 100 cm⁻¹ is damped by Grimme's formula. Only one conformer counts, so entropies and free energies of floppy molecules are rough. All the methods share these terms, and the spin–orbit shift.", "charges_and_bond_orders": "Intrinsic charges and spin populations come from the DFT code's own form of intrinsic atomic orbitals, and bond orders are Wiberg–Mayer indices in similar orbitals.", "spin_orbit_coupling": "Only degenerate radicals' first-order lowering is counted, from their PBE0 orbitals, or for a free atom from the DFT code's built-in PBE atom."}, "check_against_measurements": "This reaction counts as unchecked, as the check had too few cases like it. On 36 measured main-group bond enthalpies (nearly all to H, halogens or alkyls, and none of them to Ga or In), ωB97M-V is off by a mean of 10 kJ/mol (3.1%), and passes the marks that were set beforehand.", "check_of_the_search": "Of 139 random reactions that were searched again, with 2.5 times the effort and other random starts, 0 of 263 species and 2 of 32 saddles came out over 4 kJ/mol lower. The largest fall in a barrier was 41 kJ/mol (13%). The reaction enthalpies moved by a mean of 0.1 kJ/mol (0.04%). That leaves out 1 whose repeat hadn't ended.", "products_less_reactants": {"enthalpy_at_298_K_kJ_per_mol": {"ωB97M-V": 462.1, "PBE0-D3(BJ)": 450.6, "r²SCAN-D4": 439.9, "ωB97M(2)": 461.9, "CCSD(T)": 454.7}, "agreement": "The 5 values agree on its sign. They span 22 kJ/mol, or 5% of ωB97M-V's.", "its_parts_kJ_per_mol": {"ωB97M-V electronic energy": 478.0, "spin–orbit shift": -2.3, "PBE0-D3(BJ) zero-point energy": -19.4, "heating to 298 K": 5.8}, "PBE0-D3(BJ)_entropy_at_298_K_J_per_mol_K": 161, "ωB97M-V_Gibbs_energy_at_1_bar_kJ_per_mol": {"298 K": 414, "500 K": 381, "700 K": 347}, "D3(BJ)_dispersion's_part_of_PBE0's_value_kJ_per_mol": 7.2}, "the_broken_bond_in_PBE0-D3(BJ)": {"ligand": "SH", "distances_Å": {"B–S": 1.796}, "bond_order": 1.36, "relaxed_force_constant_N_per_m": 313, "ligand's_intrinsic_charge_e": 0.04, "ligand's_Bader_charge_e": -0.63, "electronic_energy_to_part_the_unrelaxed_fragments_kJ_per_mol": 470, "their_relaxation_afterwards_kJ_per_mol": {"the rest": -5, "the ligand": 0}}, "ceilings_on_the_rate": {"method": "A rough ceiling, as no path was searched: the equilibrium constant, times the rate at which the two products would rejoin if every collision of hard spheres 5 Å across did so, and at most kT/h. A barrier to rejoining, a change of spin or the need to line up makes the real rate lower, perhaps by powers of ten. It's the forward rate alone, in the high-pressure limit, so a small molecule at a reactor's pressure can be far slower, and a surface far faster. The rates aren't checked against measurements, and an error of 10 kJ/mol changes one 8-fold at 300 °C. The methods share their entropies, whose error can be tenfold too, and isn't in the spread.", "200 °C": {"log10_of_the_rate_per_s": {"ωB97M-V": -32.6, "PBE0-D3(BJ)": -31.3, "r²SCAN-D4": -30.1, "ωB97M(2)": -32.5, "CCSD(T)": -31.7}, "spread_across_methods_in_powers_of_ten": 2.5, "in_ωB97M-V": {"set_by": "the products' parting", "ΔH_kJ_per_mol": 463, "log10_of_the_prefactor_of_exp(−ΔH/RT)_per_s": 18.5}}, "300 °C": {"log10_of_the_rate_per_s": {"ωB97M-V": -23.7, "PBE0-D3(BJ)": -22.6, "r²SCAN-D4": -21.6, "ωB97M(2)": -23.6, "CCSD(T)": -23.0}, "spread_across_methods_in_powers_of_ten": 2.0, "in_ωB97M-V": {"set_by": "the products' parting", "ΔH_kJ_per_mol": 463, "log10_of_the_prefactor_of_exp(−ΔH/RT)_per_s": 18.5}}, "400 °C": {"log10_of_the_rate_per_s": {"ωB97M-V": -17.4, "PBE0-D3(BJ)": -16.5, "r²SCAN-D4": -15.7, "ωB97M(2)": -17.4, "CCSD(T)": -16.8}, "spread_across_methods_in_powers_of_ten": 1.7, "in_ωB97M-V": {"set_by": "the products' parting", "ΔH_kJ_per_mol": 462, "log10_of_the_prefactor_of_exp(−ΔH/RT)_per_s": 18.5}}}, "species": [{"species": "BMe2(SH)", "name": "dimethyl(sulfanyl)borane", "formula": "C2H7BS", "spin": "singlet", "starts_relaxed": {"by the learned potential": 24, "by DFT, until clearly higher": 1}, "in_PBE0-D3(BJ)": {"bonds_to_the_centre": [{"ligand": "Me", "count": 2, "distances_Å": {"B–C": 1.566}, "bond_order": 1.03, "relaxed_force_constant_N_per_m": 373, "ligand's_intrinsic_charge_e": -0.12}, {"ligand": "SH", "count": 1, "distances_Å": {"B–S": 1.796}, "bond_order": 1.36, "relaxed_force_constant_N_per_m": 313, "ligand's_intrinsic_charge_e": 0.04}], "angles_degrees": {"C–B–C": [121], "C–B–S": [116, 122]}, "centre's_charge_e": {"intrinsic": 0.2, "Bader": 1.93}, "dipole_moment_D": 1.16, "highest_filled_level_eV": -7.85, "orbital_gap_eV": 7.41, "zero_point_energy_kJ_per_mol": 228.8, "entropy_at_298_K_J_per_mol_K": 326, "strongest_harmonic_infrared_bands_[cm⁻¹,km/mol]": [[1116, 181], [1181, 25], [1326, 32], [1338, 79], [3132, 34]], "atoms_Å": "B 0.000 0.000 0.000; C 1.355 -0.475 0.625; H 1.607 0.192 1.458; H 2.204 -0.482 -0.059; H 1.254 -1.471 1.066; C -1.356 -0.170 0.770; H -1.266 0.215 1.791; H -2.218 0.302 0.298; H -1.574 -1.238 0.875; S -0.092 0.780 -1.616; H 1.207 0.723 -1.952"}}, {"species": "BMe2", "name": "dimethylboron", "formula": "C2H6B", "spin": "doublet", "⟨S²⟩_in_ωB97M-V": 0.751, "starts_relaxed": {"by the learned potential": 16, "by DFT, until clearly higher": 1}, "in_PBE0-D3(BJ)": {"bonds_to_the_centre": [{"ligand": "Me", "count": 2, "distances_Å": {"B–C": 1.544}, "bond_order": 1.09, "relaxed_force_constant_N_per_m": 382, "ligand's_intrinsic_charge_e": -0.12}], "angles_degrees": {"C–B–C": [129]}, "centre's_charge_e": {"intrinsic": 0.25, "Bader": 1.37}, "centre's_intrinsic_spin_population": 0.91, "dipole_moment_D": 1.06, "highest_filled_level_eV": -4.94, "orbital_gap_eV": 4.09, "zero_point_energy_kJ_per_mol": 193.3, "entropy_at_298_K_J_per_mol_K": 291, "strongest_harmonic_infrared_bands_[cm⁻¹,km/mol]": [[1009, 20], [1174, 29], [1328, 125], [1450, 16], [3056, 39]], "atoms_Å": "B 0.000 0.000 0.000; C -0.591 -1.391 -0.316; H -1.678 -1.278 -0.183; H -0.285 -2.186 0.365; H -0.435 -1.714 -1.353; C 0.295 1.178 -0.953; H -0.325 1.179 -1.859; H 1.333 1.023 -1.287; H 0.269 2.165 -0.491"}}, {"species": "SH", "name": "sulfanyl radical", "formula": "HS", "smiles": "[SH]", "spin": "doublet", "⟨S²⟩_in_ωB97M-V": 0.753}], "run_times": ["search over shapes, conformers and spins, with the learned potential OrbMol-v2, 3 runs (2 to 11 atoms): 11 to 27 s each on 4 vCPUs (AMD EPYC).", "PBE0-D3(BJ) relaxations and vibrations, in the DFT code, 3 runs (2 to 11 atoms): 5 to 71 s each on 4 vCPUs (AMD EPYC).", "single points in four functionals, with PBE0's charges and bond orders, in the DFT code, 3 runs (2 to 11 atoms): 8 to 56 s each on 4 vCPUs (AMD EPYC).", "CCSD(T) in a triple-zeta basis, and MP2 in a quadruple-zeta one, in the DFT code, 2 runs (9 to 11 atoms): 32 s each on 8 vCPUs (AMD EPYC).", "CCSD(T) in a triple-zeta basis, and MP2 in a quadruple-zeta one, in the DFT code (2 atoms): 4 s on 4 vCPUs (AMD EPYC).", "PBE0-D3(BJ) single points of the two unrelaxed fragments, in the DFT code (9 atoms): 9 s on 4 vCPUs (Intel Xeon)."]}